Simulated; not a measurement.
{"formula": "Ti2V2Al3", "space_group": "Cmmm", "property": "optical response and colour of a metal", "method": {"name": "r²SCAN", "program": "dft", "known_error": "In our tests on 21 metals, its reflectance near 633 nm missed the measured one by 4 percentage points in the median, but by 19 to 28 in copper, TiN and AuAl₂, and in an earlier test by 38 in VN."}, "notes": ["The spectrum is that of independent particles, without local fields or spin–orbit coupling. The free electrons' damping isn't calculated, but taken as 0.1 eV. The transitions between bands are smeared by 0.1 eV, and their lifetimes, which would smooth peaks and dips, are left out.", "A reflectance is a flat surface's at normal incidence, and the colour is that of its mirror reflection in daylight. They and ε are means over polarisations. The film is free-standing and has that mean ε, and the sunlight is AM1.5G. The sphere is far smaller than the wavelength, and a value for a range is a mean over photon energy.", "The lowest plasmon is taken as the first energy at which ε₁ rises through zero with an ε₂ under 2, or under 5 if that zero is sharp. The strongest peak of energy loss can lie far higher. Over 8 eV ε₁ often grazes zero, so the plasmon can be many eV wide, and another zero could have counted. Its energy hasn't been tested against measurement."], "values": {"unscreened_plasma_energy_of_free_electrons_eV": 3.71, "least_unscreened_plasma_energy_over_polarisations_eV": 2.49, "polarisation_of_plasmon_and_onset": "along c", "lowest_plasmon_eV": 17.28, "interband_onset_eV": null, "reflectance_percent": {"450 nm": 51, "550 nm": 56, "633 nm": 58, "650 nm": 58}, "permittivity_at_633_nm": {"ε1": 0.7, "ε2": 25}, "interband_ε2": {"0.5 eV": 57, "0.75 eV": 44, "1 eV": 39, "1.25 eV": 31, "1.5 eV": 28, "2 eV": 24, "3 eV": 16, "5 eV": 8.3}, "colour_CIELAB": {"L*": 80, "a*": 1, "b*": 5, "C*": 5}, "sunlight_absorbed_by_an_opaque_piece_percent": 41, "daylight_through_a_10_nm_film_percent": 21, "width_of_hyperbolic_range_eV": 0.0, "absorption_of_a_small_sphere_in_water_um2_per_um3": {"400 to 700 nm": 14, "700 to 1350 nm": 4.7}, "mean_interband_ε2_from_800_to_2500_nm": 38}, "structure": {"cell": {"a": 4.236, "b": 18.603, "c": 2.674}, "sites": [["Ti", "4i", 0, 0.0737, 0], ["V", "4i", 0, 0.2144, 0], ["Al", "2c", 0.5, 0, 0.5], ["Al", "4j", 0, 0.3459, 0.5]], "relaxed_in": "r²SCAN", "starting_structure": "a calculated one from the Alexandria database"}, "ground_state": {"method": "r²SCAN", "program": "dft", "energy_above_hull_meV_per_atom": 62, "magnetic_order": "none"}, "notes_on_the_results": {"notes": ["The free electrons' plasma energy is 3.71 eV (3.8 along a, 2.5 along b and 4.5 along c). The plasmon is given for light polarised along c, where the crystal conducts best. That polarisation's ε₁ first rises through zero at 1.27 eV, but with an ε₂ of 23 that is too damped to count as a plasmon. The lowest zero that is sharp, or has little loss, is the plasmon at 17.28 eV.", "Up to 8 eV, the mean ε₂ of the transitions between bands has a local peak of 10 at 6.2 eV. For light polarised along c, the ε₂ of the transitions between bands is already over 1 at 0.3 eV, the lowest energy that is looked at, so no onset is given. A clear window, in which it stays under 1 just above the plasmon, is looked for only where the plasmon lies under 5 eV.", "At 633 nm, by axis, ε is −5.0 + 22i along a, −4.9 + 21i along b and 12 + 30i along c. Depending on the polarisation, it reflects 60% along a, 59% along b and 56% along c, a contrast of 4 points.", "The absorption of a small sphere of it in water has no strong, clear peak between 0.5 and 5 eV, but rises to 57 μm² per μm³ by 5 eV. The sphere's plasmon needs ε₁ near −3.5 and a small ε₂.", "From 1.27 eV to 2.15 eV, ε₁ is negative for one polarisation and positive for another, and that is the widest of several such stretches. But to count as hyperbolic it has to be larger in size than ε₂ in both, and no such range is 0.05 eV wide. Within that stretch it comes nearest at 2.02 eV, where ε is −5.1 + 20i along a, −4.4 + 20i along b and 8.7 + 33i along c."]}, "run_times": {"this_property": ["r²SCAN single point with independent-particle optics (7 atoms, 560 k-points, 280-point k-mesh for the optics, 84 bands, k·p interpolation between the k-points): 58 s on 4 vCPUs (AMD EPYC)."]}}